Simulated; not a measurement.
{"formula": "Sr3AgGa3", "space_group": "C2/m", "property": "orbital make-up of the electronic states", "method": {"name": "r²SCAN, with Löwdin's projections of the states", "program": "our DFT code", "known_error": "In our tests on 61 crystals, our DFT code and VASP agreed within 0.05 eV on a centre and 1 point on a share nine times in ten, but another choice of orbitals often changes a share by 10 to 60% of itself, and typically moves a centre by 0.1 eV, or by 0.3 for an early metal's d and 0.7 for a metal's p."}, "notes": ["Our DFT code projects the states on free atoms' orbitals, made orthogonal by Löwdin's method, and our own script averages over energy, so counts and shares are approximate.", "A shell's centre is the mean energy of the middle 80% of its filled states, over all its element's atoms, and its marks are the means around their 10% and 90% points. Its count includes its share of the bonds, so a formally empty shell has one too.", "Energies are from the Fermi level, and states are counted down to −12 eV, or −17 for Ga 4s and Ga 4p. A shell may have gaps between its marks, so its centre is a mean and needn't be a level. Weight in a distant band can pull a mark far out, and the centre too.", "Densities of states are of both spins, and are converged to about 5%, except beside narrow peaks and in dips. Those at the Fermi level are averaged over about 0.1 eV, so beside a steep edge they take in its tail.", "The rest of the states lies in shells that aren't named, such as most elements' outer s, or in no orbital, as between the atoms. Most metals' empty p shells aren't projected on, so their neighbours' counts and shares take in part of that weight.", "The empty d shell of Sr is projected on for the shares, and not for the counts.", "The d shell of Sr is wide enough to take in part of the neighbours' states, so its weight at the Fermi level can be too high."], "structure": {"cell": {"a": 11.324, "b": 4.774, "c": 15.681, "beta": 109.17}, "sites": [["Sr", "4i", 0.0327, 0, 0.2704], ["Sr", "4i", 0.1793, 0, 0.5738], ["Sr", "4i", 0.3239, 0, 0.8897], ["Ag", "4i", 0.3827, 0, 0.1156], ["Ga", "4i", 0.0683, 0, 0.9521], ["Ga", "4i", 0.3326, 0, 0.2745], ["Ga", "4i", 0.4821, 0, 0.5779]], "relaxed_in": "r²SCAN", "starting_structure": "a calculated one from the Alexandria database"}, "values": {"filled_shells": {"Ag 4d": {"electrons_per_atom": 9.8, "centre_eV": -4.89, "lower_mark_eV": -5.4, "upper_mark_eV": -4.4}, "Ga 4s": {"electrons_per_atom": 1.4, "centre_eV": -5.96, "lower_mark_eV": -7.7, "upper_mark_eV": -2.6}, "Ga 4p": {"electrons_per_atom": 2.8, "centre_eV": -1.53, "lower_mark_eV": -4.9, "upper_mark_eV": -0.2}}, "states_at_the_fermi_level_per_eV_per_atom": 0.71, "mean_states_per_eV_per_atom_in_ranges_from_the_fermi_level": {"−1.5 to 0 eV": 0.61, "−0.3 to 0 eV": 0.73, "0 to 0.3 eV": 0.57, "0 to 1.5 eV": 0.52}, "shares_at_the_fermi_level_percent": {"Ga 4p": 56, "Sr 4d": 34, "Ga 4s": 2, "Ag 4d": 1, "the rest": 7}, "states_at_the_fermi_level_per_eV_per_atom_of_its_element": {"Sr 4d": 0.57, "Ag 4d": 0.068, "Ga 4s": 0.026, "Ga 4p": 0.93}}, "ground_state": {"method": "r²SCAN", "program": "our DFT code", "energy_above_hull_meV_per_atom": 55, "magnetic_order": "none"}, "notes_on_the_results": {"notes": ["Within 1.5 eV of the Fermi level the density of states, per eV and atom and averaged over about 0.1 eV, is highest (0.78) at −0.35 eV. It stays above half of that from −1.78 to +0.68 eV, which reaches beyond those 1.5 eV. Within 1.5 eV of the Fermi level it is lowest (0.30) at +1.05 eV."]}, "run_times": {"this_property": ["Our DFT code, r²SCAN single point with density of states, 2 runs (14 atoms, 8×8×8 k-mesh, 15×15×15 k-mesh for the density of states): 4.1 to 8.3 min each on 16 vCPUs.", "Of these, the runs added for the analysis of the shells (methods run: r²SCAN) used 66 vCPU-minutes.", "Of these, the runs added for the analysis of the Fermi level (methods run: r²SCAN) used 2.2 vCPU-hours.", "A calculation may also rest on runs that weren't added for it."]}}